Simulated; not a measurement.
{"property": "adsorption energy beyond DFT", "adsorbate": "RuO4", "adsorbate_name": "ruthenium tetroxide", "adsorbate_formula": "O4Ru", "surface": "a free monolayer of MoS₂", "series": ["Adsorption of compounds of Ru on a free monolayer of MoS₂, changing the ligands", "Adsorption of RuO4 on layered materials, changing the material"], "definition": "The energy of the slab with one adsorbate, less those of the relaxed clean slab and the free adsorbate, so that a negative one means binding. It has no zero-point, thermal or spin–orbit term.", "slab": "The sheet has the bulk crystal's lattice, and one atom is held so that it can't drift. Its cell has 32 S and 16 Mo, and one adsorbate on one side, which is 0.72 per nm².", "structures": "A value beyond DFT is from single points on r²SCAN+rVV10's lattice and structures, and not at its own minimum. The structure with the adsorbate is the lowest found in which it stays whole, from poses that learned potentials proposed. No atom of it is within bonding distance of the surface, and it has no ordinary hydrogen bond.", "methods": {"RPA": "Exact exchange and the RPA's correlation on PBEsol's orbitals, with PAW, cutoffs of 570 eV for the orbitals and 200 eV for the response, and the DFT code's own corrections for that cutoff and for the mesh. It takes the whole slab, without spin, in a cell 20 Å high, with the k-point (0.5, 0.5), and the free adsorbate in a box. rSE adds renormalised single excitations.", "the functionals": "Plane-wave PAW DFT, with a dipole correction and Gaussian smearing of 0.01 eV, extrapolated to none. r²SCAN+rVV10 relaxed the slabs at a cutoff of 570 eV with a shifted 2×2 mesh. rev-vdW-DF2, RPBE-D3, HSE06-D3 and ωB97M-V are self-consistent single points on those structures, at 510 eV (570 for ωB97M-V). D3 is the dftd3 library's, with zero damping for RPBE and Becke–Johnson damping for HSE06. The free adsorbate is in a box, at Γ. The DFT code's cutoffs are the middle of a smooth edge, and its single points have its search for lower electronic states. The slab's runs have no spin, and that with the adsorbate was tested for a magnetic state."}, "known_errors": {"beyond DFT": "This sort of face and adsorbate is unchecked against measurements. rSE can overshoot in bonds to a metal with an empty d shell, as it did by 0.23 eV (29%) against 13 measurements on TiO₂. In 76 adsorptions on covalent faces, mostly weak ones (with a median of 0.4 eV), correcting a cluster to CCSD(T) moved RPA+rSE by 0.03 eV (6%) on average, and the RPA alone lay 0.09 eV (17%) from the result. In tests of convergence alone, a finer mesh or a higher response cutoff moved the RPA by 0.01 eV (1%) on average.", "the functionals": "Against 9 measured energies of hydrocarbons, N₂ and CO on graphite or graphene, r²SCAN+rVV10 passed our check. It missed them by 0.01 eV on average (3% of their mean), and changes between like cases by 0.02 eV (7%). The other methods' errors in the energies were 6% in rev-vdW-DF2 and 6% in RPBE-D3. None of those adsorbates had Ru, so this case counts as unchecked. In 76 adsorptions of molecules on silicon and, less often, its oxide and nitride, mostly weak ones, the mean differences from our values corrected to CCSD(T) were 8% (0.05 eV) for r²SCAN+rVV10, 10% for rev-vdW-DF2, 12% for ωB97M-V, 15% for RPBE-D3 and 17% for HSE06-D3. In 70 random cases, two searches that were at least as thorough as this one differed by over 0.05 eV in five (by up to 1.2 eV, or about 50%), and in a sixth only one of them found a minimum with the molecule whole. So a lower structure is missed in a few per cent or more. In 25 cases, 1.3 to 2 times the area moved the energy by 0.02 eV on average (1%), and 0.19 at most. In 27 cases on nine crystalline faces, a slab half as thick again moved it by 0.01 eV on average (1%) and 0.08 at most, but on rutile TiO₂(110) the thickness moved it by up to 0.3 eV (12%)."}, "adsorption_energy_eV": {"RPA+rSE": -0.34, "RPA": -0.29, "r²SCAN+rVV10": -0.39, "rev-vdW-DF2": -0.33, "RPBE-D3": -0.44, "HSE06-D3": -0.54, "ωB97M-V": -0.39}, "agreement": "All the methods agree on the sign.", "parts_of_RPA+rSE_eV": {"without_correlation": 0.56, "RPA_correlation": -0.85, "single_excitations": -0.05}, "structure": {"about": "In Å, from the slab's nearest atom, with z along the outward normal.", "cell_ang": [[12.693, 0.0, 0.0], [-6.346, 10.992, 0.0], [0.0, 0.0, 20.0]], "adsorbate": ["Ru 0.01 -1.84 3.30", "O 1.39 -1.06 2.72", "O 0.00 -3.42 2.72", "O 0.00 -1.83 4.98", "O -1.35 -1.04 2.71"], "nearest_atoms_of_the_slab": ["S 0.00 0.00 0.00", "S -1.60 -2.76 0.00", "S 1.59 -2.76 0.00", "S -3.18 -0.01 0.00", "S 3.17 -0.01 0.00", "S 0.00 -5.51 0.00", "Mo 0.00 -1.84 -1.54", "S -1.59 2.74 0.00", "S 4.76 -2.76 0.00", "S -3.17 -5.51 0.00"]}, "run_times": ["the RPA on PBEsol's orbitals, in the DFT code, 2 runs (48 to 53 atoms): 52 to 67 s each on one H100.", "the RPA on PBEsol's orbitals, for the free adsorbate, in the DFT code (5 atoms): 15 s on one H200."]}